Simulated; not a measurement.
{"series": "the step X–H + H′₂ → X–H′ + HH′ (X is the site's own atom), at the dangling bonds in a stack of SiO₂ on the polar faces of Al₀.₂₅Ga₀.₇₅N", "what_changes": "the site", "about": "These values are gathered from the members' own records, and the series may have further members that aren't given here. A pair of members is compared in the methods that have both. The methods disagree on it if two put it in opposite orders, each by more than any stated margin, and it's otherwise too close to tell if one is within that margin. Signs are counted likewise. A percentage is null where the mean size is within the margin. Agreement between methods doesn't show that they're right.", "quantities": [{"quantity": "the barrier from the start, in eV", "methods_and_checks": ["Plane-wave PAW DFT, with waves that fade out about a cutoff of 510 eV and end at 561, the one k-point (¼, ¼, ¼) and 0.01 eV of Gaussian smearing. A learned potential proposed each route, and r²SCAN and HSE06 each relaxed its ends and its elastic band, unless a member's note says otherwise. The other hybrids are single points on HSE06's path, and the other functionals on r²SCAN's. Each member has its own lowest route, so the partner atoms can differ, as well as what the series changes. A route has a start and an end. Each is this route's own local minimum, with the reactants or the products side by side, and their lowest form can lie well under it. Against 10 measured activation energies of H₂'s reaction with dangling bonds and of the H's loss, with zero-point terms, HSE06 was 0.35 eV off on average (16% of their size). That missed our marks, but beat predicting no change between like cases. The others' mean misses were: HISS 0.36 eV (17%), r²SCAN 0.39 eV (18%). At the Si and Ge of a channel, its barriers counted from H₂ in the gas were on average 0.33 eV too low (21%), and its energies to free an H atom 0.48 eV too high (18%). Some of the measured barriers count from H₂ dissolved in the oxide, which could move that first error by 0.1 eV (6%) either way. Those are all in Si, SiGe, SiC or SiO₂, and no other material's, passivant's or step's energy was checked."], "members": [{"member": "a dangling bond on Ga, backed by three N, at H156, 0.6 Å into the Al₀.₂₅Ga₀.₇₅N from interface 1, the metal face, (0001), of Al₀.₂₅Ga₀.₇₅N under SiO₂", "note": "In HSE06 the path passes a well of at least 0.32 eV, so it is more than one step, and only one of its tops was climbed. In r²SCAN the path passes a well of at least 0.26 eV, so it is more than one step, and only one of its tops was climbed.", "HSE06": 0.57, "HISS": 0.66, "r²SCAN": 0.52, "r²SCAN+rVV10": 0.52, "RPBE": 0.58}, {"member": "a dangling bond on N, backed by three Ga, at H173, 0.9 Å into the Al₀.₂₅Ga₀.₇₅N from interface 2, the N face, (000-1), of Al₀.₂₅Ga₀.₇₅N under SiO₂", "HSE06": 2.52, "HISS": 2.65, "r²SCAN": 2.49, "r²SCAN+rVV10": 2.48, "RPBE": 2.66}, {"member": "a dangling bond on N, backed by three Ga, at H176, 1.0 Å into the Al₀.₂₅Ga₀.₇₅N from interface 2, the N face, (000-1), of Al₀.₂₅Ga₀.₇₅N under SiO₂", "HSE06": 3.46, "HISS": 3.64, "r²SCAN": 3.41, "r²SCAN+rVV10": 3.38, "RPBE": 3.52}, {"member": "a dangling bond on N, backed by two Al and one Ga, at H174, 0.8 Å into the Al₀.₂₅Ga₀.₇₅N from interface 2, the N face, (000-1), of Al₀.₂₅Ga₀.₇₅N under SiO₂", "HSE06": 1.55, "HISS": 1.76, "r²SCAN": 1.52, "r²SCAN+rVV10": 1.51, "RPBE": 1.4}, {"member": "a dangling bond on N, backed by two Ga and one Al, at H175, 0.8 Å into the Al₀.₂₅Ga₀.₇₅N from interface 2, the N face, (000-1), of Al₀.₂₅Ga₀.₇₅N under SiO₂", "HSE06": 2.23, "HISS": 2.38, "r²SCAN": 2.17, "r²SCAN+rVV10": 2.14, "RPBE": 2.33}], "agreement": {"margin": 0.05, "all methods": {"on_each_member's_sign": {"agree": 5, "disagree": 0}, "on_each_pair's_order": {"agree": 10, "disagree": 0}}, "HISS against HSE06": {"on_each_member's_sign": {"agree": 5, "disagree": 0}, "on_each_pair's_order": {"agree": 10, "disagree": 0}, "mean_difference": 0.152, "mean_absolute_difference_as_percent_of_the_mean_size": 7.4, "mean_absolute_difference_in_changes_between_members_as_percent_of_their_mean_size": 4.3}, "r²SCAN against HSE06": {"on_each_member's_sign": {"agree": 5, "disagree": 0}, "on_each_pair's_order": {"agree": 10, "disagree": 0}, "mean_difference": -0.044, "mean_absolute_difference_as_percent_of_the_mean_size": 2.1, "mean_absolute_difference_in_changes_between_members_as_percent_of_their_mean_size": 1.2}, "r²SCAN+rVV10 against HSE06": {"on_each_member's_sign": {"agree": 5, "disagree": 0}, "on_each_pair's_order": {"agree": 10, "disagree": 0}, "mean_difference": -0.06, "mean_absolute_difference_as_percent_of_the_mean_size": 2.9, "mean_absolute_difference_in_changes_between_members_as_percent_of_their_mean_size": 2.1}, "RPBE against HSE06": {"on_each_member's_sign": {"agree": 5, "disagree": 0}, "on_each_pair's_order": {"agree": 10, "disagree": 0}, "mean_difference": 0.032, "mean_absolute_difference_as_percent_of_the_mean_size": 4.5, "mean_absolute_difference_in_changes_between_members_as_percent_of_their_mean_size": 9.9}}}, {"quantity": "the reverse barrier, in eV", "methods_and_checks": ["Plane-wave PAW DFT, with waves that fade out about a cutoff of 510 eV and end at 561, the one k-point (¼, ¼, ¼) and 0.01 eV of Gaussian smearing. A learned potential proposed each route, and r²SCAN and HSE06 each relaxed its ends and its elastic band, unless a member's note says otherwise. The other hybrids are single points on HSE06's path, and the other functionals on r²SCAN's. Each member has its own lowest route, so the partner atoms can differ, as well as what the series changes. A route has a start and an end. Each is this route's own local minimum, with the reactants or the products side by side, and their lowest form can lie well under it. Against 10 measured activation energies of H₂'s reaction with dangling bonds and of the H's loss, with zero-point terms, HSE06 was 0.35 eV off on average (16% of their size). That missed our marks, but beat predicting no change between like cases. The others' mean misses were: HISS 0.36 eV (17%), r²SCAN 0.39 eV (18%). At the Si and Ge of a channel, its barriers counted from H₂ in the gas were on average 0.33 eV too low (21%), and its energies to free an H atom 0.48 eV too high (18%). Some of the measured barriers count from H₂ dissolved in the oxide, which could move that first error by 0.1 eV (6%) either way. Those are all in Si, SiGe, SiC or SiO₂, and no other material's, passivant's or step's energy was checked."], "members": [{"member": "a dangling bond on Ga, backed by three N, at H156, 0.6 Å into the Al₀.₂₅Ga₀.₇₅N from interface 1, the metal face, (0001), of Al₀.₂₅Ga₀.₇₅N under SiO₂", "note": "In HSE06 the path passes a well of at least 0.32 eV, so it is more than one step, and only one of its tops was climbed. In r²SCAN the path passes a well of at least 0.26 eV, so it is more than one step, and only one of its tops was climbed.", "HSE06": 0.57, "HISS": 0.66, "r²SCAN": 0.52, "r²SCAN+rVV10": 0.52, "RPBE": 0.57}, {"member": "a dangling bond on N, backed by three Ga, at H173, 0.9 Å into the Al₀.₂₅Ga₀.₇₅N from interface 2, the N face, (000-1), of Al₀.₂₅Ga₀.₇₅N under SiO₂", "HSE06": 2.52, "HISS": 2.65, "r²SCAN": 2.49, "r²SCAN+rVV10": 2.48, "RPBE": 2.66}, {"member": "a dangling bond on N, backed by three Ga, at H176, 1.0 Å into the Al₀.₂₅Ga₀.₇₅N from interface 2, the N face, (000-1), of Al₀.₂₅Ga₀.₇₅N under SiO₂", "HSE06": 3.46, "HISS": 3.64, "r²SCAN": 3.41, "r²SCAN+rVV10": 3.38, "RPBE": 3.52}, {"member": "a dangling bond on N, backed by two Al and one Ga, at H174, 0.8 Å into the Al₀.₂₅Ga₀.₇₅N from interface 2, the N face, (000-1), of Al₀.₂₅Ga₀.₇₅N under SiO₂", "HSE06": 1.55, "HISS": 1.76, "r²SCAN": 1.52, "r²SCAN+rVV10": 1.51, "RPBE": 1.4}, {"member": "a dangling bond on N, backed by two Ga and one Al, at H175, 0.8 Å into the Al₀.₂₅Ga₀.₇₅N from interface 2, the N face, (000-1), of Al₀.₂₅Ga₀.₇₅N under SiO₂", "HSE06": 2.23, "HISS": 2.38, "r²SCAN": 2.17, "r²SCAN+rVV10": 2.14, "RPBE": 2.33}], "agreement": {"margin": 0.05, "all methods": {"on_each_member's_sign": {"agree": 5, "disagree": 0}, "on_each_pair's_order": {"agree": 10, "disagree": 0}}, "HISS against HSE06": {"on_each_member's_sign": {"agree": 5, "disagree": 0}, "on_each_pair's_order": {"agree": 10, "disagree": 0}, "mean_difference": 0.152, "mean_absolute_difference_as_percent_of_the_mean_size": 7.4, "mean_absolute_difference_in_changes_between_members_as_percent_of_their_mean_size": 4.3}, "r²SCAN against HSE06": {"on_each_member's_sign": {"agree": 5, "disagree": 0}, "on_each_pair's_order": {"agree": 10, "disagree": 0}, "mean_difference": -0.044, "mean_absolute_difference_as_percent_of_the_mean_size": 2.1, "mean_absolute_difference_in_changes_between_members_as_percent_of_their_mean_size": 1.2}, "r²SCAN+rVV10 against HSE06": {"on_each_member's_sign": {"agree": 5, "disagree": 0}, "on_each_pair's_order": {"agree": 10, "disagree": 0}, "mean_difference": -0.06, "mean_absolute_difference_as_percent_of_the_mean_size": 2.9, "mean_absolute_difference_in_changes_between_members_as_percent_of_their_mean_size": 2.1}, "RPBE against HSE06": {"on_each_member's_sign": {"agree": 5, "disagree": 0}, "on_each_pair's_order": {"agree": 10, "disagree": 0}, "mean_difference": 0.03, "mean_absolute_difference_as_percent_of_the_mean_size": 4.4, "mean_absolute_difference_in_changes_between_members_as_percent_of_their_mean_size": 10.1}}}, {"quantity": "the reaction energy, in eV", "methods_and_checks": ["Plane-wave PAW DFT, with waves that fade out about a cutoff of 510 eV and end at 561, the one k-point (¼, ¼, ¼) and 0.01 eV of Gaussian smearing. A learned potential proposed each route, and r²SCAN and HSE06 each relaxed its ends and its elastic band, unless a member's note says otherwise. The other hybrids are single points on HSE06's path, and the other functionals on r²SCAN's. Each member has its own lowest route, so the partner atoms can differ, as well as what the series changes. A route has a start and an end. Each is this route's own local minimum, with the reactants or the products side by side, and their lowest form can lie well under it. Against 10 measured activation energies of H₂'s reaction with dangling bonds and of the H's loss, with zero-point terms, HSE06 was 0.35 eV off on average (16% of their size). That missed our marks, but beat predicting no change between like cases. The others' mean misses were: HISS 0.36 eV (17%), r²SCAN 0.39 eV (18%). At the Si and Ge of a channel, its barriers counted from H₂ in the gas were on average 0.33 eV too low (21%), and its energies to free an H atom 0.48 eV too high (18%). Some of the measured barriers count from H₂ dissolved in the oxide, which could move that first error by 0.1 eV (6%) either way. Those are all in Si, SiGe, SiC or SiO₂, and no other material's, passivant's or step's energy was checked."], "members": [{"member": "a dangling bond on Ga, backed by three N, at H156, 0.6 Å into the Al₀.₂₅Ga₀.₇₅N from interface 1, the metal face, (0001), of Al₀.₂₅Ga₀.₇₅N under SiO₂", "note": "In HSE06 the path passes a well of at least 0.32 eV, so it is more than one step, and only one of its tops was climbed. In r²SCAN the path passes a well of at least 0.26 eV, so it is more than one step, and only one of its tops was climbed.", "HSE06": 0.0, "HISS": 0.0, "r²SCAN": 0.0, "r²SCAN+rVV10": 0.0, "RPBE": 0.0}, {"member": "a dangling bond on N, backed by three Ga, at H173, 0.9 Å into the Al₀.₂₅Ga₀.₇₅N from interface 2, the N face, (000-1), of Al₀.₂₅Ga₀.₇₅N under SiO₂", "HSE06": 0.0, "HISS": 0.0, "r²SCAN": 0.0, "r²SCAN+rVV10": 0.0, "RPBE": 0.0}, {"member": "a dangling bond on N, backed by three Ga, at H176, 1.0 Å into the Al₀.₂₅Ga₀.₇₅N from interface 2, the N face, (000-1), of Al₀.₂₅Ga₀.₇₅N under SiO₂", "HSE06": 0.0, "HISS": 0.0, "r²SCAN": 0.0, "r²SCAN+rVV10": 0.0, "RPBE": 0.0}, {"member": "a dangling bond on N, backed by two Al and one Ga, at H174, 0.8 Å into the Al₀.₂₅Ga₀.₇₅N from interface 2, the N face, (000-1), of Al₀.₂₅Ga₀.₇₅N under SiO₂", "HSE06": 0.0, "HISS": 0.0, "r²SCAN": 0.0, "r²SCAN+rVV10": 0.0, "RPBE": 0.0}, {"member": "a dangling bond on N, backed by two Ga and one Al, at H175, 0.8 Å into the Al₀.₂₅Ga₀.₇₅N from interface 2, the N face, (000-1), of Al₀.₂₅Ga₀.₇₅N under SiO₂", "HSE06": 0.0, "HISS": 0.0, "r²SCAN": 0.0, "r²SCAN+rVV10": 0.0, "RPBE": 0.0}], "agreement": {"margin": 0.05, "all methods": {"on_each_member's_sign": {"agree": 0, "disagree": 0, "too_close_to_tell": 5}, "on_each_pair's_order": {"agree": 0, "disagree": 0, "too_close_to_tell": 10}}, "HISS against HSE06": {"on_each_member's_sign": {"agree": 0, "disagree": 0, "too_close_to_tell": 5}, "on_each_pair's_order": {"agree": 0, "disagree": 0, "too_close_to_tell": 10}, "mean_difference": 0.0, "mean_absolute_difference_as_percent_of_the_mean_size": null, "mean_absolute_difference_in_changes_between_members_as_percent_of_their_mean_size": null}, "r²SCAN against HSE06": {"on_each_member's_sign": {"agree": 0, "disagree": 0, "too_close_to_tell": 5}, "on_each_pair's_order": {"agree": 0, "disagree": 0, "too_close_to_tell": 10}, "mean_difference": 0.0, "mean_absolute_difference_as_percent_of_the_mean_size": null, "mean_absolute_difference_in_changes_between_members_as_percent_of_their_mean_size": null}, "r²SCAN+rVV10 against HSE06": {"on_each_member's_sign": {"agree": 0, "disagree": 0, "too_close_to_tell": 5}, "on_each_pair's_order": {"agree": 0, "disagree": 0, "too_close_to_tell": 10}, "mean_difference": 0.0, "mean_absolute_difference_as_percent_of_the_mean_size": null, "mean_absolute_difference_in_changes_between_members_as_percent_of_their_mean_size": null}, "RPBE against HSE06": {"on_each_member's_sign": {"agree": 0, "disagree": 0, "too_close_to_tell": 5}, "on_each_pair's_order": {"agree": 0, "disagree": 0, "too_close_to_tell": 10}, "mean_difference": 0.0, "mean_absolute_difference_as_percent_of_the_mean_size": null, "mean_absolute_difference_in_changes_between_members_as_percent_of_their_mean_size": null}}}, {"quantity": "the top's height over the separated reactants, with the site neutral, any molecule in the gas and any carrier at the band edge of Al₀.₂₅Ga₀.₇₅N, in eV", "methods_and_checks": ["Plane-wave PAW DFT, with waves that fade out about a cutoff of 510 eV and end at 561, the one k-point (¼, ¼, ¼) and 0.01 eV of Gaussian smearing. A learned potential proposed each route, and r²SCAN and HSE06 each relaxed its ends and its elastic band, unless a member's note says otherwise. The other hybrids are single points on HSE06's path, and the other functionals on r²SCAN's. Each member has its own lowest route, so the partner atoms can differ, as well as what the series changes. A route has a start and an end. Each is this route's own local minimum, with the reactants or the products side by side, and their lowest form can lie well under it. Against 10 measured activation energies of H₂'s reaction with dangling bonds and of the H's loss, with zero-point terms, HSE06 was 0.35 eV off on average (16% of their size). That missed our marks, but beat predicting no change between like cases. The others' mean misses were: HISS 0.36 eV (17%), r²SCAN 0.39 eV (18%). At the Si and Ge of a channel, its barriers counted from H₂ in the gas were on average 0.33 eV too low (21%), and its energies to free an H atom 0.48 eV too high (18%). Some of the measured barriers count from H₂ dissolved in the oxide, which could move that first error by 0.1 eV (6%) either way. Those are all in Si, SiGe, SiC or SiO₂, and no other material's, passivant's or step's energy was checked."], "members": [{"member": "a dangling bond on Ga, backed by three N, at H156, 0.6 Å into the Al₀.₂₅Ga₀.₇₅N from interface 1, the metal face, (0001), of Al₀.₂₅Ga₀.₇₅N under SiO₂", "note": "In HSE06 the path passes a well of at least 0.32 eV, so it is more than one step, and only one of its tops was climbed. In r²SCAN the path passes a well of at least 0.26 eV, so it is more than one step, and only one of its tops was climbed.", "HSE06": 0.61, "HISS": 0.55, "r²SCAN": 0.54, "r²SCAN+rVV10": 0.45, "RPBE": 1.09}, {"member": "a dangling bond on N, backed by three Ga, at H173, 0.9 Å into the Al₀.₂₅Ga₀.₇₅N from interface 2, the N face, (000-1), of Al₀.₂₅Ga₀.₇₅N under SiO₂", "HSE06": 2.54, "HISS": 2.63, "r²SCAN": 2.45, "r²SCAN+rVV10": 2.34, "RPBE": 2.84}, {"member": "a dangling bond on N, backed by three Ga, at H176, 1.0 Å into the Al₀.₂₅Ga₀.₇₅N from interface 2, the N face, (000-1), of Al₀.₂₅Ga₀.₇₅N under SiO₂", "HSE06": 3.47, "HISS": 3.64, "r²SCAN": 3.38, "r²SCAN+rVV10": 3.27, "RPBE": 3.63}, {"member": "a dangling bond on N, backed by two Al and one Ga, at H174, 0.8 Å into the Al₀.₂₅Ga₀.₇₅N from interface 2, the N face, (000-1), of Al₀.₂₅Ga₀.₇₅N under SiO₂", "HSE06": 2.22, "HISS": 2.32, "r²SCAN": 2.1, "r²SCAN+rVV10": 1.98, "RPBE": 2.51}, {"member": "a dangling bond on N, backed by two Ga and one Al, at H175, 0.8 Å into the Al₀.₂₅Ga₀.₇₅N from interface 2, the N face, (000-1), of Al₀.₂₅Ga₀.₇₅N under SiO₂", "HSE06": 2.25, "HISS": 2.37, "r²SCAN": 2.14, "r²SCAN+rVV10": 2.03, "RPBE": 2.44}], "agreement": {"margin": 0.05, "all methods": {"on_each_member's_sign": {"agree": 5, "disagree": 0}, "on_each_pair's_order": {"agree": 9, "disagree": 0, "too_close_to_tell": 1}}, "HISS against HSE06": {"on_each_member's_sign": {"agree": 5, "disagree": 0}, "on_each_pair's_order": {"agree": 9, "disagree": 0, "too_close_to_tell": 1}, "mean_difference": 0.084, "mean_absolute_difference_as_percent_of_the_mean_size": 4.9, "mean_absolute_difference_in_changes_between_members_as_percent_of_their_mean_size": 8.1}, "r²SCAN against HSE06": {"on_each_member's_sign": {"agree": 5, "disagree": 0}, "on_each_pair's_order": {"agree": 9, "disagree": 0, "too_close_to_tell": 1}, "mean_difference": -0.096, "mean_absolute_difference_as_percent_of_the_mean_size": 4.3, "mean_absolute_difference_in_changes_between_members_as_percent_of_their_mean_size": 2.0}, "r²SCAN+rVV10 against HSE06": {"on_each_member's_sign": {"agree": 5, "disagree": 0}, "on_each_pair's_order": {"agree": 9, "disagree": 0, "too_close_to_tell": 1}, "mean_difference": -0.204, "mean_absolute_difference_as_percent_of_the_mean_size": 9.2, "mean_absolute_difference_in_changes_between_members_as_percent_of_their_mean_size": 3.0}, "RPBE against HSE06": {"on_each_member's_sign": {"agree": 5, "disagree": 0}, "on_each_pair's_order": {"agree": 9, "disagree": 0, "too_close_to_tell": 1}, "mean_difference": 0.284, "mean_absolute_difference_as_percent_of_the_mean_size": 12.8, "mean_absolute_difference_in_changes_between_members_as_percent_of_their_mean_size": 12.4}}}]}